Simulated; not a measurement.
{"formula": "YAg5Te4", "space_group": "Immm", "property": "Bader charges", "method": {"name": "r²SCAN+rVV10, with Bader's analysis of the density", "program": "our DFT code", "known_error": "In our tests on over 100 crystals, our DFT code's and VASP's mean charges of an element differed by 0.01 e in the median, and by about 0.3 e at most, in perchlorates, where our DFT code's match a calculation with all the electrons."}, "notes": ["Sites are numbered by element in the order of the structure's list, and are given only where an element's atoms differ by 0.05 e or more.", "A Bader charge is not an oxidation state: in a salt it's usually smaller, and in an alloy it also counts how the atoms share the space.", "Our own script averages the atoms' charges, and gives any maximum of the density on a bond between two like atoms of a non-metal or metalloid to those atoms.", "The values leave out spin–orbit coupling.", "The remaining notes are on the crystal's structure and ground state.", "r²SCAN+rVV10 puts Cu's and Ag's filled d levels too high, so such a compound's gap is typically 0.6 to 1.1 eV too narrow, and can close."], "structure": {"cell": {"a": 4.428, "b": 8.355, "c": 14.779}, "sites": [["Ag", "2a", 0, 0, 0], ["Ag", "8l", 0, 0.2164, 0.3124], ["Y", "2d", 0.5, 0, 0.5], ["Te", "4h", 0, 0.2666, 0.5], ["Te", "4j", 0.5, 0, 0.2886]], "relaxed_in": "r²SCAN+rVV10", "starting_structure": "a calculated one from the Alexandria database"}, "values": {"mean_charges_e": {"Ag": 0.2, "Y": 1.87, "Te": -0.71}, "charges_of_unlike_sites_e": {"Ag1": 0.31, "Ag2": 0.17, "Te1": -0.84, "Te2": -0.58}, "mean_basin_volumes_Å3": {"Ag": 23.0, "Y": 16.9, "Te": 35.3}}, "ground_state": {"method": "r²SCAN+rVV10", "program": "our DFT code", "energy_above_hull_meV_per_atom": 90, "magnetic_order": "none"}, "run_times": {"this_property": ["Our DFT code, r²SCAN+rVV10 single point with Bader charges (10 atoms, 135 k-points): 31 s on 4 vCPUs (AMD EPYC)."]}}